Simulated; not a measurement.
{"formula": "LaRhO3", "space_group": "Pnma", "property": "point defect", "of": {"defect": "interstitial Rh"}, "method": {"name": "HSE06 supercell at one k-point, with the atoms held where r²SCAN left them after a search in PBEsol, and corrected for its size, with a higher spin's energy counted from its closed shell's by a second code", "program": "VASP 6.6.1, with our DFT code for the band gap and the permittivities, our DFT code for the energy of a higher spin against its closed shell, and pydefect 0.10.1 for the correction", "known_error": "This sort of defect wasn't checked systematically, but donors' levels deeper than 0.1 eV were 0.3 eV from measured ones on average, and anion vacancies' 0.5 eV. None of those checks against measurement had a state whose energy was counted from its closed shell's by a second code, as one is here."}, "notes": ["Charges from +3 to −1 were calculated, in a supercell of 80 atoms whose images lie 11.0 Å apart. There, at one mean-value k-point, away from Γ, VASP relaxed eleven defect structures with PBEsol, and then, with r²SCAN, the best at each charge that the defect held. A relaxation stops, often at its first step in the second functional, once it is predicted to gain under 4 meV more in the first or 8 meV in the second, and that gain is counted. One that runs out of steps may have up to 50 meV left. The size correction (after Kumagai and Oba) uses a static permittivity of 21 to 22 by axis.", "Where Rh has a partly filled d or f shell, its levels are less sure, since its structures and spins come from semilocal functionals, and a hybrid too can misplace such a shell. This method has missed carriers that trap themselves on low-spin Co in its oxides, so it may miss one on Rh here, and a level near a band edge may in truth be deeper."], "caution": "Some of these results are doubtful; see the notes after them.", "structure": {"cell": {"a": 5.751, "b": 7.904, "c": 5.516}, "sites": [["La", "4c", 0.0616, 0.25, 0.4843], ["Rh", "4a", 0, 0, 0], ["O", "4c", 0.4759, 0.25, 0.5966], ["O", "8d", 0.2004, 0.5493, 0.6951]], "relaxed_in": "r²SCAN", "starting_structure": "a measured one from the Crystallography Open Database"}, "values": {"host_band_gap_eV": 2.13, "stable_charges": [1, 0, -1], "transition_levels": [{"charges": "+1/0", "above_valence_band_eV": 0.98, "below_conduction_band_eV": 1.15}, {"charges": "0/-1", "above_valence_band_eV": 2.09, "below_conduction_band_eV": 0.04}]}, "ground_state": {"method": "r²SCAN", "program": "our DFT code", "energy_above_hull_meV_per_atom": 0, "magnetic_order": "none"}, "notes_on_the_results": {"notes": ["VASP then ran HSE06 on three of the defect's structures and on the perfect cell, with the atoms held. Those are the states that were stable in r²SCAN or might become so, with any other spin that lay lowest in PBEsol but that neither of the two could hold, and the hybrid hasn't tested any other charge. The valence-band top is the perfect cell's highest level, moved by r²SCAN's step from its k-point to the true top, and the gap of 2.1 eV is HSE06's by our DFT code.", "As the Fermi level rises through the gap, the defect's charge goes from +1 to 0, then −1. (+1/0) lies 0.98 eV above the valence-band top and 1.15 eV below the conduction-band bottom. (0/−1) lies 2.09 eV above the valence-band top and 0.04 eV below the conduction-band bottom.", "At a charge of +1, it has 3 O at 1.90 to 2.04 Å, and one O atom has moved 0.8 Å away from it. At a charge of 0, with one unpaired electron and 63% of the atoms' spin on one Rh, it has 3 O at 1.94 to 2.19 Å and 1 Rh at 2.30 Å, and one O atom has moved 0.8 Å away from it. At a charge of −1, with two unpaired electrons and 61% of the atoms' spin on one Rh, it has 3 O at 1.95 to 2.31 Å and 1 Rh at 2.25 Å, and one O atom has moved 0.7 Å away from it.", "Where a closed shell's last filled and first empty orbitals lay close in energy and were at least partly localised, our DFT code relaxed it in r²SCAN both without spin and as a triplet. For the charge of +1, where they lay 0.63 eV apart, the triplet lies 0.16 eV higher than the closed shell. For the charge of −1, where they lay 0.20 eV apart, the triplet was then relaxed in VASP too, and there it lies 0.31 eV lower than the closed shell, and so takes its place. The same test on that triplet gave a quintet, which puts an electron into the conduction band, and so isn't counted as a state of the defect; its total energy is 0.41 eV higher than the triplet's. Our DFT code then ran HSE06 on both spins, each held at its own structure in r²SCAN. The higher spin's energy is VASP's for the closed shell plus our DFT code's difference, and its atoms' spins are our DFT code's, by Hirshfeld's partition. In HSE06 the triplet at +1 is 0.24 eV higher than the closed shell. In HSE06 the triplet at −1 is 0.28 eV lower than the closed shell, and takes its place. At the closed shell's structure instead, the triplet lies 0.29 eV higher than the closed shell. In HSE06 the quintet at −1 is 0.27 eV higher than the closed shell. At the triplet's structure instead, the quintet lies 0.69 eV higher than the closed shell. No state with opposed spins and no net moment was sought.", "Each charge's spin was chosen at a k-point that splits degenerate levels, and in PBEsol unless another came close there or a triplet was run as above, so a higher one may be the true one. Only its likeliest places were calculated, so a lower one may have been missed. Only the nearest neighbours are listed, so longer bonds may be left out.", "The level (0/−1) lies so near the conduction-band bottom that the charge −1 may not be stable.", "The remaining notes are on the crystal's structure and ground state.", "Learned potentials relaxed some other structures of this formula and put them higher, and DFT didn't calculate them, so one may still be lower.", "In our tests on compounds of Rh, Ir, Pd, Pt or Au with oxygen or a halogen, so narrow a gap in r²SCAN was typically 45 to 65% narrower than HSE06's, which may itself be too wide."]}, "run_times": {"this_property": ["Our DFT code, r²SCAN single point (20 atoms, 36 k-points): 9 s on 4 vCPUs (AMD EPYC).", "Our DFT code, HSE06 single point with band energies (20 atoms, 64 k-points, bands at 1 k-point): 3.4 min on 16 vCPUs (AMD EPYC).", "Our DFT code, r²SCAN single point with band energies (20 atoms, 90 k-points, bands at 4 k-points): 16 s on 4 vCPUs (AMD EPYC).", "Our DFT code, r²SCAN DFPT Γ-point phonons, permittivity and Born charges with their ground state (20 atoms, 96 k-points, further k-points of its own for the field's response): 2.0 min on 16 vCPUs (AMD EPYC).", "pydefect, finite-size charge corrections, 21 runs: 2 to 4 s each on 4 vCPUs (AMD EPYC), summing to 53 s.", "Our DFT code, r²SCAN relaxation of a supercell's atoms, to compare its spins, 6 runs (81 atoms, 1 k-point): from 75 s (2 steps) to 12 min (spin-polarised, 10 steps) on 4 vCPUs (Intel Xeon), summing to 36 min.", "Our DFT code, HSE06 single point of a supercell, to compare its spins, 7 runs (81 atoms, 1 k-point): from 2.3 min to 27 min (spin-polarised) on 4 vCPUs (Intel Xeon), summing to 83 min.", "Its runs, timed or not, include those on the perfect crystal, and the semilocal search for the defect's structures."]}}